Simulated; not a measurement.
{"title": "Electromigration barriers: the Lu vacancy on Al2Lu(100)", "crystal": {"formula": "Al2Lu", "structure": "C15", "space group": "Fd-3m (227)", "r²SCAN conventional cell's edges in Å, and its angles": [7.704, 7.704, 7.704, 90.0, 90.0, 90.0]}, "face": "An ideal cut, bare and relaxed, with no search for a reconstruction or segregation. It has Lu outermost. Of this plane's 2 ideal cuts it's the lowest in r²SCAN, at the exact composition. Those cuts are all between whole layers. A face with only part of its top layer wasn't among them, and can be lower.", "method": "Plane-wave PAW DFT, in a periodic slab of 64 atoms, 9.5 Å thick, with its lowest layers held, about 15 Å of vacuum and a dipole correction, at the perfect crystal's lattice at 0 K, with no spin–orbit coupling or zero-point energy. The learned potential PET-MAD proposed the starting structures, and gives none of the values. Structures and vibrations are r²SCAN's, without spin, with 0.25 eV of Gaussian smearing and k-points about 0.20 Å⁻¹ apart. Energies are single points on an interpolated mesh that is twice as fine, extrapolated from 0.15 eV of smearing to none, each with a search for lower electronic and magnetic states at 0.29 Å⁻¹. PBEsol and RPBE take those structures, scaled to their own volumes of the crystal. The smooth cutoff's middle is 360 eV in r²SCAN and 360 eV in the others.", "lab_check": "This method missed its lab check. The main method differed from 11 measured barriers of a metal's own adatom, on faces of Al, Cu, Ir, Rh and W, by 22% on average (9 too high), and gave no value for 1 more. Our limit for passing is 20%. Vacancies, formation energies and compounds' faces are unchecked.", "our_tests": "In r²SCAN, on pure metals, larger slabs moved 47 defects' easiest barriers on average by 5% of their mean size (0.29 eV at most, and 8 by over 10%), their formation energies by 10% (0.22 eV, and 22), and 39 activation energies by 4% (0.28 eV, and 7). Denser k-points moved barriers and activation energies by under 1% on average, and δD's prefactor by up to twofold. Compounds' faces weren't tested so. A search can miss a lower form or route. ", "about": "As this defect travels it carries 1 Lu atom the other way. A migration barrier is the highest saddle of the lowest route found on which the defect advances without end, over the lowest form that has the same atoms, which needn't lie on that route. How much it carries depends on its number too, so the activation energy adds its formation energy, with atoms taken from or given to the bulk. That is an effective energy at 300 °C, with the chemical potentials that the bulk's single defects set at the exact composition. δD is its number per area in equilibrium, with its vibrations' entropy, times its diffusion coefficient and an atom's volume, on a terrace with no steps or thermal expansion. Neither δD nor the activation energy is given where it forms for under 0.15 eV in this slab, since a face with so cheap a defect wouldn't stay as it was cut. Rates are from classical harmonic transition-state theory, with the forms in equilibrium with each other, and are poor for barriers under about 0.15 eV. All methods use r²SCAN's vibrations of all the free atoms, in which any mode under 0.6 THz counts as that, but for a saddle's unstable one. Diffusion is that of a walk on the listed hops. A hop with no prefactor of its own takes that of r²SCAN's limiting one, and a form with no vibrations of its own takes the entropy of r²SCAN's lowest. The walk's count of parallel paths can be threefold off. The temperatures stand for a working chip, an accelerated test and the hottest step in making its wiring, at zero pressure. The current's force isn't calculated here. Lengths are in Å, volumes in Å³, charges in e and moments in μB. Bader charges are rough, and are left out where the program found their basins unstable.", "search": {"about": "The potential tried hops of near atoms of either element into an empty site, and of two in a chain where one alone fell back. The defect had to stay within about 5 Å across, with at most three further misplaced atoms or empty sites, and no deeper than 1.6 Å. That width left out its displaced neighbours. A second search, from another seed, went on from the first. It sought no saddle over 7 eV. r²SCAN screened the likely hops by single points, and refined the lowest routes by climbing-image elastic bands.", "on the potential": {"forms": 4, "elastic bands": 15}, "in r²SCAN": {"single points": 3, "relaxations": 1, "elastic bands": 2}}, "effective formation energy of its lowest form, eV": {"r²SCAN": -0.2, "PBEsol": -0.05}, "supercell": [[10.8946, 0.0, 0.0], [0.0, 10.8946, 0.0], [0.0, 0.0, 25.0]], "top layers of the clean face, in r²SCAN": {"Al": {"mean Bader charge": -0.77, "mean moment": 0.0}, "Lu": {"mean Bader charge": 1.03, "mean moment": 0.0}}, "forms, with energies over each method's lowest": [{"form": 1, "energy, eV": {"r²SCAN": 0.0, "PBEsol": 0.0, "RPBE": 0.0}, "in r²SCAN": {"parts": [{"part": "Lu vacancy", "site's depth under the top": 0.0, "neighbours": {"Al": "2 at 3.07, 4 at 3.30", "Lu": "2 at 3.22"}, "neighbours in the perfect cell": {"Al": "2 at 3.07, 4 at 3.16", "Lu": "2 at 3.30"}, "neighbours' mean Bader charges": {"Al": -0.7, "Lu": 1.3}}], "structure": {"elements, in order": "Al16Lu12Al24Lu11", "positions": [[2.7237, 1.3618, 7.463], [2.7237, 4.0855, 7.463], [4.0855, 2.7237, 9.3889], [1.3618, 2.7237, 9.3889], [2.7237, 6.8091, 7.463], [2.7237, 9.5328, 7.463], [4.0855, 8.171, 9.3889], [1.3618, 8.171, 9.3889], [8.171, 1.3618, 7.463], [8.171, 4.0855, 7.463], [9.5328, 2.7237, 9.3889], [6.8091, 2.7237, 9.3889], [8.171, 6.8091, 7.463], [8.171, 9.5328, 7.463], [9.5328, 8.171, 9.3889], [6.8091, 8.171, 9.3889], [0.0, 2.7237, 6.5], [0.0, 0.0, 8.4259], [2.7237, 0.0, 10.3518], [0.0, 8.171, 6.5], [0.0, 5.4473, 8.4259], [2.7237, 5.4473, 10.3518], [5.4473, 2.7237, 6.5], [5.4473, 0.0, 8.4259], [8.171, 0.0, 10.3518], [5.4473, 8.171, 6.5], [5.4473, 5.4473, 8.4259], [8.171, 5.4473, 10.3518], [-0.0001, 4.0833, 11.3345], [-0.0001, 1.3605, 11.3382], [1.3901, 0.0006, 13.2774], [4.1029, -0.0001, 13.2046], [2.868, 1.3846, 15.1587], [2.6934, 4.0258, 15.2682], [-0.0001, 9.5348, 11.3382], [-0.0001, 6.8119, 11.3344], [1.3619, 5.4478, 13.283], [4.064, 5.4474, 13.2755], [2.6939, 6.8689, 15.2683], [2.8682, 9.5103, 15.1585], [5.4474, 4.0922, 11.3136], [5.4474, 1.3606, 11.29], [6.7917, 0.0, 13.2048], [9.5048, 0.0004, 13.2783], [8.0256, 1.3848, 15.1588], [8.2015, 4.0258, 15.2688], [5.4474, 9.534, 11.29], [5.4473, 6.8025, 11.3136], [6.8308, 5.4474, 13.2756], [9.5331, 5.4481, 13.2834], [8.2011, 6.8696, 15.2691], [8.0253, 9.5105, 15.1587], [2.7044, 2.7223, 12.2763], [0.0005, 2.6795, 14.2199], [2.7044, 8.1729, 12.2764], [0.0007, 8.2166, 14.2201], [0.0002, 5.4499, 16.0324], [8.1902, 2.7221, 12.2767], [5.4472, 2.7473, 14.127], [5.4465, 0.0001, 15.9849], [8.1903, 8.1732, 12.2767], [5.4472, 8.1468, 14.1275], [5.4475, 5.4468, 16.0222]]}}}], "hops, with energies likewise": [{"hop": 1, "from form": 1, "to form": 1, "moves": ["Lu goes 5.45 Å, from Lu's site to Lu's site"], "saddle, eV": {"r²SCAN": 2.23, "PBEsol": 2.11, "RPBE": 1.95}, "r²SCAN Vineyard prefactor from form 1, THz": 25.0}, {"hop": 2, "from form": 1, "to form": 1, "moves": ["Lu goes 5.45 Å, from Lu's site to Lu's site"], "saddle, eV": {"r²SCAN": 2.85, "PBEsol": 2.82, "RPBE": 2.45}, "r²SCAN Vineyard prefactor from form 1, THz": 12.0}], "directions": {"along [0-11]": {"the hops in one period of r²SCAN's route, each in some orientation and sense": [1], "limiting hop": {"r²SCAN": 1, "PBEsol": 1, "RPBE": 1}, "migration barrier, eV": {"r²SCAN": 2.23, "PBEsol": 2.11, "RPBE": 1.95, "spread": "0.28 eV, or 14% of their mean size"}, "rates": {"r²SCAN unstable mode, i THz": 0.5, "r²SCAN Vineyard prefactor from form 1, in the fixed cell, THz": 25.0, "modes too soft to be harmonic, which count as 0.6 THz, with a slightly unstable one negative": [0.6], "log10 of the passages over one such saddle each way, per second, over the number of defects in the lowest form": {"100 °C": {"r²SCAN": -16.8, "PBEsol": -15.2, "RPBE": -12.9, "spread": 3.9}, "300 °C": {"r²SCAN": -6.2, "PBEsol": -5.2, "RPBE": -3.7, "spread": 2.5}, "400 °C": {"r²SCAN": -3.3, "PBEsol": -2.4, "RPBE": -1.2, "spread": 2.1}}}, "log10 of the defect's own diffusion coefficient at 300 °C, in cm²/s": {"r²SCAN": -20.8, "PBEsol": -19.7, "RPBE": -18.3}, "limiting saddle, in r²SCAN": {"moving atoms": [{"element": "Lu", "off the straight line": 1.26, "neighbours": {"Al": "1 at 2.96, 1 at 3.11", "Lu": "1 at 3.06"}}], "structure": {"elements, in order": "Al16Lu12Al24Lu11", "positions": [[2.7237, 1.3618, 7.463], [2.7237, 4.0855, 7.463], [4.0855, 2.7237, 9.3889], [1.3618, 2.7237, 9.3889], [2.7237, 6.8091, 7.463], [2.7237, 9.5328, 7.463], [4.0855, 8.171, 9.3889], [1.3618, 8.171, 9.3889], [8.171, 1.3618, 7.463], [8.171, 4.0855, 7.463], [9.5328, 2.7237, 9.3889], [6.8091, 2.7237, 9.3889], [8.171, 6.8091, 7.463], [8.171, 9.5328, 7.463], [9.5328, 8.171, 9.3889], [6.8091, 8.171, 9.3889], [0.0, 2.7237, 6.5], [0.0, 0.0, 8.4259], [2.7237, 0.0, 10.3518], [0.0, 8.171, 6.5], [0.0, 5.4473, 8.4259], [2.7237, 5.4473, 10.3518], [5.4473, 2.7237, 6.5], [5.4473, 0.0, 8.4259], [8.171, 0.0, 10.3518], [5.4473, 8.171, 6.5], [5.4473, 5.4473, 8.4259], [8.171, 5.4473, 10.3518], [0.0043, 4.087, 11.3352], [-0.0014, 1.3563, 11.3291], [1.3755, -0.0119, 13.2746], [4.0754, 0.0256, 13.2459], [2.6619, 1.3723, 15.299], [2.7867, 4.0823, 15.2203], [-0.0011, 9.5271, 11.3416], [0.0024, 6.8127, 11.3431], [1.3791, 5.4594, 13.2845], [4.0901, 5.44, 13.2324], [2.8627, 6.8796, 15.1661], [2.8496, 9.4726, 15.1658], [5.451, 4.0862, 11.3007], [5.4461, 1.3617, 11.3007], [6.8025, 0.0092, 13.231], [9.5075, -0.0102, 13.2816], [8.1095, 1.3901, 15.2238], [8.2007, 4.0537, 15.2617], [5.4483, 9.5429, 11.2981], [5.4576, 6.8026, 11.2972], [6.8211, 5.4327, 13.2406], [9.5229, 5.4514, 13.287], [8.0548, 6.8568, 15.1974], [8.0342, 9.4967, 15.1973], [2.7174, 2.7209, 12.2873], [-0.0033, 2.7021, 14.1087], [2.6875, 8.1752, 12.2754], [0.0099, 8.1753, 14.2309], [0.7199, 3.0425, 17.0611], [8.1924, 2.7229, 12.2884], [5.4533, 2.7255, 14.1409], [5.4248, 0.0128, 15.9982], [8.2175, 8.1697, 12.298], [5.4505, 8.1731, 14.0983], [5.4634, 5.444, 15.9997]]}}}, "across [0-11]": {"the hops in one period of r²SCAN's route, each in some orientation and sense": [2], "limiting hop": {"r²SCAN": 2, "PBEsol": 2, "RPBE": 2}, "migration barrier, eV": {"r²SCAN": 2.85, "PBEsol": 2.82, "RPBE": 2.45, "spread": "0.40 eV, or 15% of their mean size"}, "rates": {"r²SCAN unstable mode, i THz": 0.9, "r²SCAN Vineyard prefactor from form 1, in the fixed cell, THz": 12.0, "log10 of the passages over one such saddle each way, per second, over the number of defects in the lowest form": {"100 °C": {"r²SCAN": -25.4, "PBEsol": -25.0, "RPBE": -20.0, "spread": 5.4}, "300 °C": {"r²SCAN": -12.0, "PBEsol": -11.7, "RPBE": -8.5, "spread": 3.5}, "400 °C": {"r²SCAN": -8.2, "PBEsol": -8.0, "RPBE": -5.3, "spread": 2.9}}}, "log10 of the defect's own diffusion coefficient at 300 °C, in cm²/s": {"r²SCAN": -26.5, "PBEsol": -26.2, "RPBE": -23.0}, "limiting saddle, in r²SCAN": {"moving atoms": [{"element": "Lu", "off the straight line": 1.38, "neighbours": {"Al": "2 at 2.81"}, "moment": 0.39}], "structure": {"elements, in order": "Al16Lu12Al24Lu11", "positions": [[2.7237, 1.3618, 7.463], [2.7237, 4.0855, 7.463], [4.0855, 2.7237, 9.3889], [1.3618, 2.7237, 9.3889], [2.7237, 6.8091, 7.463], [2.7237, 9.5328, 7.463], [4.0855, 8.171, 9.3889], [1.3618, 8.171, 9.3889], [8.171, 1.3618, 7.463], [8.171, 4.0855, 7.463], [9.5328, 2.7237, 9.3889], [6.8091, 2.7237, 9.3889], [8.171, 6.8091, 7.463], [8.171, 9.5328, 7.463], [9.5328, 8.171, 9.3889], [6.8091, 8.171, 9.3889], [0.0, 2.7237, 6.5], [0.0, 0.0, 8.4259], [2.7237, 0.0, 10.3518], [0.0, 8.171, 6.5], [0.0, 5.4473, 8.4259], [2.7237, 5.4473, 10.3518], [5.4473, 2.7237, 6.5], [5.4473, 0.0, 8.4259], [8.171, 0.0, 10.3518], [5.4473, 8.171, 6.5], [5.4473, 5.4473, 8.4259], [8.171, 5.4473, 10.3518], [-0.0086, 4.0858, 11.3293], [-0.0011, 1.3648, 11.3126], [1.3657, 0.0, 13.2389], [4.0817, 0.0001, 13.2389], [2.7237, 1.5157, 15.0082], [2.7237, 4.0788, 15.26], [-0.0011, 9.5299, 11.3126], [-0.0086, 6.8089, 11.3293], [1.3702, 5.4474, 13.2655], [4.0772, 5.4474, 13.2655], [2.7238, 6.8159, 15.26], [2.7237, 9.379, 15.0081], [5.4559, 4.0858, 11.3293], [5.4484, 1.3648, 11.3126], [6.8099, 0.0, 13.22], [9.532, 0.0001, 13.22], [8.171, 1.3516, 15.1031], [8.171, 4.0059, 15.3061], [5.4484, 9.5299, 11.3126], [5.4559, 6.8089, 11.3293], [6.8265, 5.4474, 13.2904], [9.5154, 5.4474, 13.2904], [8.1711, 6.8888, 15.3062], [8.171, 9.5432, 15.1032], [2.7236, 2.7341, 12.2573], [0.0032, 2.7031, 14.1923], [2.7237, 8.1606, 12.2573], [0.0032, 8.1915, 14.1922], [-0.0036, 5.4474, 16.0344], [8.171, 2.711, 12.2973], [5.4441, 2.7032, 14.1922], [2.7235, 0.0, 17.3698], [8.1709, 8.1836, 12.2974], [5.4441, 8.1915, 14.1922], [5.4509, 5.4474, 16.0344]]}}}}, "for reference, copper's vacancy on (111), calculated alike": {"migration barrier, eV": {"r²SCAN": 0.74, "PBEsol": 0.75, "RPBE": 0.63}, "activation energy, with its formation, eV": {"r²SCAN": 1.61, "PBEsol": 1.68, "RPBE": 1.35}}, "doubts": ["In r²SCAN the Lu vacancy on (100) forms for under 0.15 eV, so in equilibrium this face wouldn't stay as it was cut.", "Some of these results are doubtful; see the notes after them."], "notes_on_the_results": {"doubts": ["The search found other magnetic states, lower by up to 0.04 eV in r²SCAN. Their energies are used, but their structures weren't relaxed again. r²SCAN tends to overstate metals' magnetism.", "In r²SCAN the Al adatom on (100) forms for under 0.15 eV, so in equilibrium this face wouldn't stay as it was cut."]}, "run_times": ["r²SCAN relaxation of the crystal, and its stresses in each functional, in the DFT code (6 atoms): 44 s on 16 vCPUs (AMD EPYC).", "r²SCAN relaxation of the clean face in the DFT code (16 atoms): 18 s on 16 vCPUs (Intel Xeon).", "r²SCAN relaxation (64 atoms): 22 s on 16 vCPUs (AMD EPYC).", "r²SCAN single point, with a search for lower electronic states, in the DFT code (64 atoms): 4,937 s on 16 vCPUs (Intel Xeon).", "PBEsol single point, with a search for lower electronic states, in the DFT code, 4 runs (63 to 64 atoms): 13 to 32 s each on one H100.", "RPBE single point, with a search for lower electronic states, in the DFT code, 4 runs (63 to 64 atoms): 14 to 24 s each on one H100.", "r²SCAN vibrations in the DFT code, 3 runs (63 to 64 atoms): 37 to 79 s each on one H100.", "search for forms and paths on a learned potential, 2 runs (63 atoms): 311 to 326 s each on 16 vCPUs (AMD EPYC).", "r²SCAN single points on proposed structures in the DFT code, 2 runs (63 atoms): 10 to 16 s each on one H100.", "r²SCAN relaxation (63 atoms): 12 s on one H100.", "r²SCAN climbing-image elastic band in the DFT code, 2 runs (63 atoms): 35 to 52 s each on one H100.", "r²SCAN single point, with a search for lower electronic states, in the DFT code, 3 runs (63 atoms): 78 to 88 s each on one H100.", "r²SCAN vibrations, for some of the atoms, in the DFT code, 3 runs (63 atoms): 85 to 91 s each on one H100."]}